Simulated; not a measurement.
{"formula": "Sr2Co2O5", "space_group": "Cc", "property": "the elastic constants, and the bulk, shear and Young's moduli", "method": {"name": "small strains, starting from the crystal as relaxed in r²SCAN+rVV10", "program": "our DFT code", "run_in": "r²SCAN+rVV10", "as_run": ["Our DFT code strained the relaxed crystal, in r²SCAN+rVV10."], "in_general": "The cell is strained slightly along each independent direction, its atoms are relaxed, and the elastic constants are read from the stresses, in the ground state's own method and magnetic order. The moduli are Hill's means for a dense polycrystal at 0 K. They say how a perfect crystal gives at first, and nothing of when it yields or breaks. Our DFT code, VASP or ABINIT gives the forces and stresses, and our own scripts fit the constants to them. Outside our DFT code they also relax the atoms, and they correct VASP's stress for its cutoff."}, "notes": ["Our DFT code strained the relaxed crystal, in r²SCAN+rVV10."], "values": {"bulk_modulus_in_GPa": 114, "shear_modulus_in_GPa": 49, "Young's_modulus_in_GPa": 128}, "structure": {"cell": {"a": 16.543, "b": 5.559, "c": 5.435, "beta": 108.92}, "sites": [["Sr", "4a", 0, 0.2395, 0], ["Sr", "4a", 0.2232, 0.2584, 0.2217], ["Co", "4a", 0.116, 0.2522, 0.6199], ["Co", "4a", 0.3609, 0.1937, 0.8319], ["O", "4a", 0.1052, 0.483, 0.3683], ["O", "4a", 0.1184, 0.0121, 0.854], ["O", "4a", 0.2507, 0.2925, 0.7639], ["O", "4a", 0.3607, 0.1099, 0.4934], ["O", "4a", 0.4685, 0.2966, 0.9855]], "relaxed_in": "r²SCAN+rVV10", "starting_structure": "a measured one from the Crystallography Open Database"}, "notes_on_the_results": {"notes": ["Elastic constants in GPa (atoms relaxed under strains of about 1%, x along a and y in the plane of a and b): C₁₁ = 161, C₁₂ = 95.3, C₁₃ = 78.6, C₂₂ = 174, C₂₃ = 73.8, C₃₃ = 199, C₄₄ = 51.3, C₅₅ = 49.0, C₆₆ = 57.6, C₁₅ = −17.2, C₂₅ = 7.7, C₃₅ = −1.4, C₄₆ = 3.2.", "A polycrystal, by Hill's mean: bulk modulus 114 GPa, shear modulus 48.7 GPa, Young's modulus 128 GPa, Poisson's ratio 0.31."]}, "run_times": {"this_calculation": ["Our DFT code, r²SCAN+rVV10 relaxation in a fixed cell for the elastic constants, 9 runs (18 atoms, 243 k-points, spin-polarised): from 2.5 min to 6.3 min (both of those: 6 steps) on 16 vCPUs, summing to 43 min.", "Our DFT code, r²SCAN+rVV10 single point for the elastic constants (18 atoms, 243 k-points, spin-polarised): 50 s on 16 vCPUs (AMD EPYC).", "Together these used 12 vCPU-hours."]}}